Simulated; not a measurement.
{"material": "amorphous In₉₁W₉ oxide", "nominal_atomic_percent": {"In": 34.54, "O": 62.05, "W": 3.42}, "how_its_cells_were_made": "The learned potential PET-MAD-S 1.6 cooled 6 melts of about 98 atoms (starting temperature 3000 to 3800 K) at 66 to 84 K/ps, with its pressure corrected to DFT's, to 45% of their starting temperature, and then to 300 K in a few ps. VASP, in r²SCAN+rVV10 without spin, then relaxed each glass's atoms and volume at 0 K. Springs kept the hot anions from pairing. So fast a quench leaves more disorder than a real glass has, and the composition may really crystallise or unmix.", "cell": "Number 5 of 6. One cell's values scatter about the glass's.", "atoms_in_the_cell": {"In": 34, "O": 63, "W": 4}, "structure": {"method": "A learned potential's quench, last relaxed in r²SCAN+rVV10 by our DFT code.", "cubic_cell_side_angstrom": 11.037, "positions_angstrom": {"In": [[9.42, 4.93, 1.25], [0.69, 5.73, 8.01], [1.65, 3.85, 1.36], [7.94, 8.55, 5.62], [6.87, 0.81, 0.51], [3.97, 1.39, 1.6], [4.3, 9.18, 0.82], [4.23, 6.14, 10.22], [1.4, 6.93, 0.4], [0.26, 9.53, 5.89], [1.54, 1.72, 7.24], [6.03, 0.47, 5.53], [1.37, 6.27, 4.01], [9.81, 2.88, 9.7], [2.39, 8.77, 8.09], [5.76, 8.1, 7.98], [8.16, 5.64, 8.62], [8.0, 11.02, 8.56], [3.47, 5.55, 6.77], [6.64, 9.35, 2.85], [7.09, 2.71, 3.19], [6.57, 5.19, 5.81], [9.58, 0.09, 1.14], [9.64, 6.08, 5.19], [7.56, 8.23, 10.86], [6.25, 3.84, 0.01], [9.5, 7.85, 2.59], [4.14, 3.64, 4.35], [2.76, 3.37, 9.49], [5.59, 2.88, 7.98], [6.5, 6.12, 2.36], [1.32, 9.73, 2.59], [1.5, 0.44, 10.46], [4.76, 0.24, 9.16]], "O": [[8.03, 1.74, 5.43], [2.32, 5.06, 10.66], [5.73, 2.44, 1.47], [5.97, 4.71, 3.91], [4.77, 4.25, 9.39], [9.74, 9.56, 10.53], [6.3, 6.89, 9.59], [2.94, 2.89, 2.83], [6.0, 8.04, 1.32], [8.5, 6.76, 1.01], [5.45, 1.93, 4.22], [7.36, 3.96, 7.4], [3.27, 8.92, 2.64], [3.53, 10.93, 10.92], [7.24, 10.19, 4.57], [0.39, 2.78, 3.01], [3.47, 1.71, 8.33], [2.52, 2.26, 0.24], [8.8, 1.9, 8.01], [9.87, 8.43, 4.83], [0.13, 6.96, 9.77], [8.67, 4.24, 5.2], [3.13, 5.46, 4.73], [1.77, 5.78, 2.09], [0.66, 1.88, 9.18], [1.6, 8.52, 4.39], [3.19, 7.82, 10.86], [1.08, 9.55, 9.61], [1.98, 4.04, 7.66], [5.36, 6.49, 6.84], [0.28, 8.26, 1.63], [2.27, 2.19, 5.27], [0.4, 8.07, 7.51], [8.16, 1.23, 2.16], [7.67, 7.38, 3.7], [8.8, 7.63, 9.08], [2.59, 0.45, 2.9], [9.94, 4.49, 8.09], [0.4, 0.15, 4.24], [8.42, 9.47, 1.7], [2.75, 6.63, 8.4], [5.2, 5.38, 0.91], [0.51, 5.87, 5.87], [9.75, 9.93, 7.84], [3.29, 8.08, 6.18], [6.12, 0.87, 7.52], [4.2, 10.42, 5.04], [1.62, 10.63, 6.96], [7.09, 9.47, 7.25], [4.77, 3.87, 6.35], [10.27, 5.93, 3.19], [6.75, 10.14, 10.11], [8.81, 1.07, 10.46], [8.11, 6.61, 6.53], [10.7, 2.4, 6.14], [7.67, 4.28, 1.99], [8.17, 4.29, 10.27], [5.46, 10.75, 1.75], [5.97, 1.87, 9.93], [4.29, 9.38, 8.56], [0.55, 0.18, 1.28], [5.17, 7.97, 4.16], [10.8, 3.78, 0.34]], "W": [[1.44, 1.6, 3.8], [8.99, 2.84, 6.42], [10.39, 8.68, 9.12], [3.67, 8.8, 4.57]]}}, "density": {"method": "The volume that VASP's r²SCAN+rVV10 gave after the learned potential's quench.", "known_error": "It was 4% from the measured density (root mean square) in 45 oxide glasses and dense films.", "g_per_cm3": 6.98}, "thermal_conductivity": {"method": "Calculated by the harmonic theory of Allen and Feldman, in r²SCAN+rVV10 without spin, by our plane-wave PAW DFT code. That relaxed the cell's atoms again at its volume, to 0.003 eV/Å, and found its force constants by perturbation theory, at 500 eV and Γ. They were interpolated to 4×4×4 wavevectors, with the long-ranged forces of the Born charges. A mode's diffusivity sums its couplings to the others by the heat flux, and we gave that sum's delta function a Gaussian's standard deviation of 0.94 meV, which is four spacings of the lower half of the modes. The modes have Bose–Einstein statistics, and the structure is frozen at every temperature. Anharmonicity, the long free paths of sound waves, any electrons' heat and a film's interfaces are left out.", "known_error": "It usually reads low, and it failed its check on films. For about 55 bulk oxide glasses at room temperature, it gave a median 0.8 of the measured value, and 0.65 to 1.1 for eight in ten. About a quarter of those were measured as diffusivities, which we multiplied by our own heat capacities. For 19 oxide and nitride films the median was 0.8 too, but that range was 0.5 to 1.6, and it predicted the changes between one laboratory's films no better than assuming none. In–Zn and In–Ga–Zn oxides read 0.45 to 0.75, and no oxide of Hf or Zr could be checked. Other temperatures are nearly unchecked, and the cold values can be much lower still, as Si₃N₄'s was at 100 K.", "at_300_k_w_per_m_k": 0.716, "along_x_y_and_z_at_300_k_w_per_m_k": [0.7, 0.743, 0.705], "by_temperature_w_per_m_k": {"100 K": 0.411, "150 K": 0.534, "200 K": 0.619, "250 K": 0.676, "300 K": 0.716, "400 K": 0.764, "500 K": 0.79, "600 K": 0.805}}, "dielectric_response": {"method": "Perturbation theory in r²SCAN+rVV10 by our DFT code, on a shifted 2×2×2 mesh, with the ions' part from the harmonic modes at Γ. One soft mode can dominate that part in a cell.", "known_error": "These weren't themselves checked against measurements. In 356 oxide cells both constants were a median 2% above those of a method in VASP, whose static constant erred by about 25% against measured oxides. That one was 1.6 to 1.8 times too high for five of nine films with much La or Zr, and only 0.4 to 0.6 of the four highest measured constants, those of Nb₂O₅, SrTa₂O₆, LaLuO₃ and a bismuth borate.", "electronic_dielectric_constant": 4.46, "static_dielectric_constant": 17.5, "mean_born_charges_e": {"In": 3.33, "O": -2.15, "W": 5.52}}, "run_times": ["r²SCAN+rVV10 relaxation, perturbation theory with a field and Allen–Feldman sums in our DFT code (101 atoms): 644 s on 16 vCPUs (AMD EPYC)."]}